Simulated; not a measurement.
{"formula": "CaMg3Pt", "space_group": "P2_1/m", "property": "plasma frequency and Fermi velocity", "method": {"name": "r²SCAN", "program": "The DFT code and BoltzTraP2 26.3.1", "known_error": "In our tests on 28 metals, its plasma frequencies missed the measured ones by 13% in the median and were mostly too high, most of all in the magnets Fe and FeSn, at 1.7 and 2.6 times the measured."}, "notes": ["BoltzTraP2 interpolated the bands from 4961 irreducible k-points. The sums over the Fermi surface are at 300 K, without spin–orbit coupling. The plasma frequency is Drude's, unscreened. All electrons are taken to have one mean free path λ, which isn't calculated. Correlations that make electrons heavier are left out."], "values": {"plasma_frequency_eV": 4.72, "rms_fermi_velocity_1e5_m_per_s": 6.59, "resistivity_times_mean_free_path_1e-16_ohm_m2": 15.6, "lowest_plasma_frequency_eV": 4.12, "highest_plasma_frequency_eV": 5.71, "resistivity_times_mean_free_path_along_best_axis_1e-16_ohm_m2": 11.4, "resistivity_times_mean_free_path_along_worst_axis_1e-16_ohm_m2": 19.3}, "structure": {"cell": {"a": 5.637, "b": 5.966, "c": 7.27, "beta": 109.82}, "sites": [["Ca", "2e", 0.0938, 0.25, 0.3938], ["Mg", "2e", 0.0333, 0.25, 0.8825], ["Mg", "4f", 0.489, 0.5005, 0.21], ["Pt", "2e", 0.6643, 0.25, 0.5377]], "relaxed_in": "r²SCAN", "starting_structure": "a calculated one from the Alexandria database"}, "ground_state": {"method": "r²SCAN", "program": "dft", "energy_above_hull_meV_per_atom": 70, "magnetic_order": "none"}, "notes_on_the_results": {"notes": ["The plasma frequency is 5.71 eV normal to the ab plane, 4.17 along a and 4.12 along b, with a root mean square of 4.72. On their own k-mesh, these sums have 0.45 states per eV and atom at the Fermi level.", "The resistivity times λ is 11.4 × 10⁻¹⁶ Ω m² normal to the ab plane, 19.1 along a and 19.3 along b, with a harmonic mean of 15.6."]}, "run_times": {"this_property": ["r²SCAN single point with band energies, 12 runs (10 atoms, 192 k-points): from 11 s (bands at 104 k-points) to 40 s (bands at 1,654 k-points) on 16 vCPUs, summing to 4.3 min.", "BoltzTraP2, band interpolation and Boltzmann transport, 4 runs (10 atoms, 7 bands): from 5 s (279 irreducible k-points) to 21 s (1,860 irreducible k-points) on 4 vCPUs (AMD EPYC), summing to 38 s.", "BoltzTraP2, band interpolation and Boltzmann transport (10 atoms, 7 bands, 4,961 irreducible k-points): 72 s on 32 vCPUs (AMD EPYC).", "Together these used 1.8 vCPU-hours."]}}